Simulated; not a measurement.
{"formula": "Rb2MoF7", "space_group": "Pmn2_1", "property": "band gap", "method": {"name": "HSE06, without phonons or spin–orbit coupling", "program": "dft", "known_error": "In our one test on a magnet of a 4d or 5d metal HSE06's gap was about 2 eV wider than the measured one, and in 44 magnetic insulators of 3d metals it missed by 0.7 eV on average."}, "notes": ["The least direct gap is taken within one spin.", "An atomic sphere holds only a third to three quarters of a 4d or 5d ion's spin.", "Coordinates of k are in the reciprocal axes of the conventional cell.", "The remaining notes are on the crystal's structure and ground state.", "The gap in r²SCAN+U may be too narrow, but a U on Mo or W can also open a gap in a crystal that is really a metal.", "r²SCAN+U can choose the wrong magnetic order, or give one to a crystal that really has none.", "A U can give moments to a compound with one d electron that really has none, as it does the metal SrVO₃, and VO₂, whose ions really pair.", "With a U, an order of the d orbitals can distort a crystal far more than it really does."], "caution": "The crystal's structure or ground state is in some doubt; see the notes after the results.", "structure": {"cell": {"a": 5.988, "b": 10.333, "c": 5.872}, "sites": [["Rb", "2a", 0, 0.0067, 0], ["Rb", "2a", 0, 0.3565, 0.496], ["Mo", "2a", 0, 0.7594, 0.494], ["F", "2a", 0, 0.9502, 0.5013], ["F", "4b", 0.1931, 0.6093, 0.4904], ["F", "4b", 0.2088, 0.8006, 0.7386], ["F", "4b", 0.218, 0.8019, 0.2597]], "relaxed_in": "r²SCAN+U (U = 2.7 eV on Mo)", "starting_structure": "a guess, made by putting other elements into another crystal's structure, and relaxing or resizing it with learned potentials"}, "values": {"band_gap_eV": 2.21, "gap_type": "indirect", "valence_top_at": "zone-boundary point k = (0.5, 0, 0.5)", "conduction_bottom_at": "zone-boundary point k = (0, 0.5, 0.5)", "least_direct_gap_eV": 2.25, "least_direct_gap_at": "zone-boundary point k = (0.5, 0, 0.5)", "sizes_of_the_largest_moments_within_atomic_spheres_μB": {"Mo": 0.56}}, "ground_state": {"method": "r²SCAN+U", "program": "dft", "energy_above_hull_meV_per_atom": 0, "band_gap_eV": 1.72, "magnetic_order": "ferromagnetic", "kind_of_order_is_decided_in_this_method": false}, "notes_on_the_results": {"notes": ["Both edges belong to the majority spin.", "The remaining notes are on the crystal's structure and ground state.", "The crystal's structure is within 0.1 Å of space group Pmmn.", "The crystal's relaxation began in space group Pmmn with 20 atoms in the primitive cell, and didn't keep that symmetry.", "The magnetic order is undecided, since the lowest states are too close to rank with confidence."]}, "run_times": {"this_property": ["HSE06 single point with band energies, 2 runs (20 atoms, 18 k-points, bands at 6 k-points, spin-polarised): 94 s to 2.3 min each on 16 vCPUs (Intel Xeon).", "PBEsol+U single point, 2 runs (20 atoms, 8 k-points, spin-polarised): 13 to 22 s each on 4 vCPUs (Intel Xeon).", "PBEsol+U search for the lowest filling of the orbitals (20 atoms, 8 k-points, spin-polarised, light settings): 2.3 min on 4 vCPUs (Intel Xeon).", "Together these used 73 vCPU-minutes."]}}